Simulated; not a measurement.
{"formula": "Y2CuO4", "space_group": "I4/mmm", "property": "dielectric response", "method": {"name": "r²SCAN finite displacements for the vibrations and the Born charges, by forces and Berry phases, and HSE06 perturbation theory for the electronic permittivity, at 0 K, in its magnetic order and averaged over that order's domains", "program": "dft", "known_error": "In our tests of this method on magnetic insulators in which HSE06 gave a value, most of them with a U, the electronic permittivity was typically 5% from the measured one (12 crystals, whose mean errors reached 10%), and the static one typically 7% (15, many measured at room temperature, whose mean errors reached 21%)."}, "notes": ["Perturbation theory here doesn't take r²SCAN with spin, so the electronic permittivity is HSE06's, on the same structure.", "The indices and the reflectance, at normal incidence, hold well below the gap and above the vibrations, and the polarisability is by Clausius and Mossotti's relation. A single permittivity is a mean over directions, and the single index and the reflectance follow from the mean electronic permittivity. The principal indices are listed lowest first, and the birefringence is their spread.", "Tensors have x along a and y in the plane of a and b, and a Born tensor is that of the atom at its site's listed position, with a row for each direction of the field. An element's sites are numbered in the structure's order.", "The listed frequencies are harmonic, at Γ and transverse, with each degenerate set given once. Stability away from Γ wasn't calculated.", "The remaining notes are on the crystal's structure and ground state.", "r²SCAN can choose the wrong magnetic order, or give one to a crystal that really has none."], "caution": "Some of these results are doubtful; see the notes after them.", "structure": {"cell": {"a": 3.845, "c": 11.627}, "sites": [["Y", "4e", 0, 0, 0.3488], ["Cu", "2a", 0, 0, 0], ["O", "4c", 0, 0.5, 0], ["O", "4d", 0, 0.5, 0.25]], "relaxed_in": "r²SCAN", "starting_structure": "a calculated one from the Open Quantum Materials Database"}, "values": {"static_permittivity": 18.1, "electronic_permittivity": 4.51, "ionic_permittivity": 13.6, "refractive_index": 2.12, "principal_refractive_indices": [1.936, 2.211, 2.211], "birefringence": 0.276, "reflectance_below_the_gap": 0.129, "electronic_polarisability_Å3_per_formula_unit": 11.1, "static_permittivity_tensor": [[20.6, 0, 0], [0, 20.6, 0], [0, 0, 13.2]], "electronic_permittivity_tensor": [[4.89, 0, 0], [0, 4.89, 0], [0, 0, 3.75]], "born_charges_e": [{"site": "Y", "mean": 3.82, "tensor": [[3.91, 0, 0], [0, 3.91, 0], [0, 0, 3.63]]}, {"site": "Cu", "mean": 1.9, "tensor": [[2.57, 0, 0], [0, 2.57, 0], [0, 0, 0.56]]}, {"site": "O1", "mean": -2.26, "tensor": [[-2.0, 0, 0], [0, -3.05, 0], [0, 0, -1.73]]}, {"site": "O2", "mean": -2.51, "tensor": [[-2.67, 0, 0], [0, -2.67, 0], [0, 0, -2.19]]}], "infrared_active_frequencies_cm-1": [108, 142, 265, 294, 367, 528, 596], "permittivity_that_each_adds": [4.57, 0.29, 2.68, 3.41, 1.8, 0.17, 0.67], "other_optical_frequencies_cm-1": [161, 269, 291, 355, 536], "highest_polar_longitudinal_frequency_cm-1": 701}, "ground_state": {"method": "r²SCAN", "program": "dft", "energy_above_hull_meV_per_atom": 31, "magnetic_order": "antiferromagnetic"}, "notes_on_the_results": {"notes": ["Of the 13.6 that the ions add to the mean permittivity, 4.57 comes from the vibration at 108 cm⁻¹ (kinetic energy 40% Cu, 33% O and 27% Y), 3.41 from that at 294 cm⁻¹ (77% O and 22% Cu) and 2.68 from that at 265 cm⁻¹ (81% O and 13% Y). The polar vibrations' mean frequency, weighted by what each adds and taken over inverse squares, is 165 cm⁻¹.", "The lowest optical vibration's kinetic energy is 40% Cu, 33% O and 27% Y, and the highest one's 86% O and 14% Cu.", "Where the gap without exact exchange is narrow or closed, as it is here, HSE06's electronic permittivity can be far off.", "Whether it has a gap depends on its magnetic state, since it is a metal in at least one other that was tried.", "The structure's symmetry forbids piezoelectricity.", "For comparison, the crystal was relaxed again and calculated wholly in PBEsol, with a U of 7 eV on Cu. Its volume there is 1.3% smaller. That gives a mean electronic permittivity of 6.38 and a static one of 21.8, with the lowest vibration at 104 cm⁻¹. That relaxation, and any run in PBEsol with phonons or Berry phases, count in this record's times, but not in its values.", "The remaining notes are on the crystal's structure and ground state.", "Another structure of this formula, one from the Materials Project in space group Cmce, lies 11 meV per atom below the crystal.", "Without a U, the gap in r²SCAN of a compound with moments on an open d shell can be several times too narrow."]}, "run_times": {"this_property": ["r²SCAN finite-difference Γ-point phonons with their ground state (14 atoms, 128 k-points, spin-polarised): 6.6 min on 16 vCPUs (AMD EPYC).", "r²SCAN single point with Berry-phase polarisation, 10 runs (14 atoms, 7×7×7 k-mesh, spin-polarised): 40 s to 3.1 min each on 16 vCPUs (AMD EPYC), summing to 18 min.", "HSE06 single point (14 atoms, 48 k-points, spin-polarised): 36 s on 16 vCPUs (AMD EPYC).", "HSE06 DFPT permittivity and Born charges with their ground state (14 atoms, 48 k-points, spin-polarised): 9.0 min on 32 vCPUs (AMD EPYC).", "PBEsol+U single point, 5 runs (14 atoms, spin-polarised): from 8 s (36 k-points, light settings) to 26 s (256 k-points) on 4 vCPUs (AMD EPYC), summing to 67 s.", "PBEsol+U search for the lowest filling of the orbitals, 2 runs (14 atoms, 3×3×3 k-mesh, spin-polarised, light settings): 4 to 7 s each on 4 vCPUs (AMD EPYC).", "PBEsol+U relaxation (14 atoms, 120 k-points, spin-polarised, 5 steps): 11 s on 16 vCPUs (AMD EPYC).", "PBEsol+U single point with band energies, 3 runs (14 atoms, 256 k-points, spin-polarised): from 11 s (bands at 149 k-points) to 20 s (bands at 51 k-points) on 16 vCPUs (AMD EPYC), summing to 42 s.", "PBEsol+U DFPT Γ-point phonons, permittivity and Born charges with their ground state (14 atoms, 128 k-points, 512-point k-mesh for the field's response in a reduced basis, spin-polarised): 5.5 min on 16 vCPUs (AMD EPYC).", "Together these used 13 vCPU-hours."]}}